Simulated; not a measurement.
{"fragment": "SiCl2I", "formula": "SiCl2I", "face": "NiSi(111)", "about": "Part of a network of reactions for the thermal atomic layer deposition of NiSi on itself. The slab was cut from the crystal at rev-vdW-DF2's lattice (a = 5.156, b = 3.364, c = 5.600 Å), and is 8.2 Å thick, with its lowest 57% of atoms held and Ni and Si outermost. In rev-vdW-DF2 it had the lowest surface energy, by only 1 to 3%, of 39 endings of 9 low-index faces that aren't polar, each in its smallest cell, at chemical potentials midway between those of the film's equilibria with its two neighbouring solids. In rev-vdW-DF2's tests of this slab with Cl, CO and an adatom, a finer k-mesh than the energies' moved an energy of adsorption by up to 0.01 eV (0.8%), a wider cell (where the site was the same) by 0.009 eV (0.7%), and more held layers by 0.03 eV (2.3%), where the percentages are of those energies' mean size.", "method": "Plane-wave PAW DFT. rev-vdW-DF2 made the structures and vibrations, from starts that learned potentials proposed, and r²SCAN+rVV10, optB88-vdW and RPBE are single points on those structures. optB88-vdW is close kin to rev-vdW-DF2, so their agreement shows little, and RPBE has no dispersion, so it binds large fragments too weakly. A star marks what is adsorbed. Each fragment is alone in its cell on a clean face, where a film that grows is crowded and rough. Energies are electronic, with no zero-point energy unless they say so. The slab is Ni42Si48, with its lowest 51 atoms held, in a cell of 1.16 nm² by 25 Å, with a dipole correction. Its k-mesh is 2×2 shifted for structures and 3×3 shifted for energies, which are extrapolated from a Gaussian smearing of 0.2 eV. Each energy had a search for lower electronic states. rev-vdW-DF2's also tested for a magnet, and the other methods have spin only where it found one. Free molecules and solids were relaxed in rev-vdW-DF2 too, in cells and meshes of their own, and each method has one cutoff for them and the slab. Atoms count as bonded within 1.22 times the sum of their covalent radii plus 0.1 Å, and hollows of different stacking aren't told apart. Wavenumbers are with the slab held still, so by the reduced mass the stretch of a bond to one of its atoms is too low, by up to about half where that atom is much the lighter.", "search": "The learned potential PET-MAD relaxed 112 starts, which were made by docking it at random sites. It then tried 64 changes to the lowest. Another learned potential relaxed 144 more starts. DFT relaxed 5 of the proposed structures.", "known_errors": ["Against 9 binding energies of H, O and small molecules on Ru, Rh and Ir, derived from measurements, the mean absolute error was 0.33 eV (29% of the mean size) in rev-vdW-DF2, 0.49 (43%) in r²SCAN+rVV10, 0.33 (29%) in optB88-vdW and 0.29 (25%) in RPBE. In rev-vdW-DF2, all of them were too strong. RPBE's error is mostly that of NH₃ and two alkanes, which it binds too weakly or not at all. In rev-vdW-DF2, 7 differences between them of over 0.2 eV (0.61 on average) were 25% off, and 100% had the right sign. So rev-vdW-DF2 missed our pass mark (0.2 eV and 25%, with differences under 50% off and 85% right in sign). Trends between faces are barely tested. No measured case had a halogen, a precursor or a large ligand, or was on Mo or a compound.", "A random 75 early fragments were searched again, about three times as hard and from another seed. In rev-vdW-DF2 that found a state over 0.1 eV lower (3% of a mean formation energy) in 6 of them, by at most 0.8 eV. The larger ones among them had had about 50 to 65 starts on PET-MAD, where later ones have 112."], "first_starts_that_became_something_else_on_PET-MAD": {"SiCl2* + I*": 17, "SiClI* + Cl*": 6, "SiCl* + Cl* + I*": 4, "SiI* + 2 Cl*": 2, "others": 1}, "formation_energy_eV": {"reaction": "2 HCl(g) + SiH4(g) + HI(g) → SiCl2I* + 3.5 H2(g)", "rev-vdW-DF2": -3.65, "r²SCAN+rVV10": -3.82, "optB88-vdW": -3.72, "RPBE": -2.44, "range": "1.38 eV, 40% of their mean size (0.17 eV without RPBE)", "signs": "agree"}, "in_rev-vdW-DF2": {"bonded": "Si to 1 Ni; I to 1 Si", "bonds_to_the_slab_Å": {"Si2–Ni(s)": [2.19], "I4–Si(s)": [2.69]}, "own_bonds_Å": {"Cl1–Si2": 2.08, "Si2–Cl3": 2.09, "Si2–I4": 2.75}, "bader_charge_e": -0.13, "bader_charges_e": {"Cl1": -0.73, "Si2": 1.67, "Cl3": -0.73, "I4": -0.34}, "work_function_eV": {"clean": 4.92, "with_it": 4.97}, "d_band_centre_of_the_bonded_atoms_when_clean_eV": -2.02, "largest_move_of_a_slab_atom_Å": 0.12, "poses_and_their_eV_above_it_on_the_structures_mesh": [["Si to 1 Ni; I to 1 Si", 0.0], ["Si to 1 Si", 0.11], ["Si to 1 Ni; I to 1 Si", 0.15], ["Cl to 1 Si; Si to 1 Ni and 1 Si", 0.17], ["Si to 1 Si; I to 1 Ni", 0.2]], "structure_Å": "Cl1 0.00 0.00 3.31; Si2 0.93 1.35 2.04; Cl3 2.73 1.80 2.98; I4 -0.47 3.66 2.55; Ni(s) 0.88 1.21 -0.15; Si(s) 0.27 3.49 -0.04"}, "run_times": ["a search for a fragment's poses with the learned potential PET-MAD (94 atoms): 683 s on 16 vCPUs (Intel Xeon).", "relaxations with a learned potential, and not DFT (94 atoms): 20 s on one shared H100.", "rev-vdW-DF2 relaxation of a slab, 6 runs (90 to 94 atoms): 40 to 115 s each on 16 vCPUs (AMD EPYC).", "rev-vdW-DF2 single point on a slab, with a search for lower electronic states, 3 runs (90 to 94 atoms): 27 to 369 s each on 16 vCPUs (AMD EPYC).", "r²SCAN+rVV10 single point on a slab, with a search for lower electronic states, 2 runs (90 to 94 atoms): 126 to 137 s each on 16 vCPUs (AMD EPYC).", "optB88-vdW single point on a slab, with a search for lower electronic states, 2 runs (90 to 94 atoms): 44 to 60 s each on 16 vCPUs (AMD EPYC).", "RPBE single point on a slab, with a search for lower electronic states, 2 runs (90 to 94 atoms): 29 to 278 s each on 16 vCPUs (AMD EPYC, Intel Xeon).", "rev-vdW-DF2 force constants of an adsorbate by finite differences in the DFT code (94 atoms): 1,730 s on 16 vCPUs (Intel Xeon)."]}